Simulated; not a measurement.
{"formula": "Sr2YNi2GaO7", "space_group": "Ima2", "property": "band gap and magnetic moments under pressure", "method": {"name": "r²SCAN+U (U = 2.4 eV on Ni), from cells of slightly less and more volume with the shape and atoms relaxed, at 0 K", "program": "dft", "known_error": "In our tests of r²SCAN on nine mostly stiff crystals without moments, the gap's dE/d ln V was on average 1.0 eV from the measured one and its dE/dP 7 meV per GPa, though a soft crystal's error per GPa can be many times that, and those tests say nothing of a magnet's slopes."}, "notes": ["The remaining notes are on the crystal's structure and ground state.", "In our tests on oxides of divalent Mn or Ni, the gap in r²SCAN with a U was mostly too narrow, by up to 1.8 eV.", "r²SCAN+U can choose the wrong magnetic order, or give one to a crystal that really has none."], "structure": {"cell": {"a": 22.083, "b": 5.6, "c": 5.491}, "sites": [["Sr", "8c", 0.1491, 0.0169, 0], ["Y", "4a", 0, 0, -0.0008], ["Ni", "8c", 0.0817, 0.5005, 0.0039], ["Ga", "4b", 0.25, 0.5736, 0.9658], ["O", "4b", 0.25, 0.631, 0.6278], ["O", "8c", 0.0631, 0.2335, 0.2385], ["O", "8c", 0.0682, 0.7666, 0.7716], ["O", "8c", 0.1753, 0.0515, 0.5304]], "relaxed_in": "r²SCAN+U (U = 2.4 eV on Ni)", "starting_structure": "a calculated one from the Materials Project"}, "values": {"gap_slope_with_pressure_meV_per_GPa": -33.5, "gap_slope_with_log_volume_eV": 3.92, "least_direct_gap_slope_with_log_volume_eV": 2.75, "log_moment_slope_with_log_volume": 0.2, "hydrostatic_bulk_modulus_GPa": 117}, "ground_state": {"method": "r²SCAN+U", "program": "dft", "energy_above_hull_meV_per_atom": 51, "band_gap_eV": 1.66, "magnetic_order": "antiferromagnetic"}, "notes_on_the_results": {"notes": ["With 2% less and more volume (steps of 0.02 in ln V), and the shape and atoms relaxed, in the same magnetic order, the pressure changes by +2.47 and −2.21 GPa, which is a bulk modulus of 117 GPa. Each 1% of volume changes a by 0.36%, b by 0.34% and c by 0.30%.", "The r²SCAN+U gap changes by −79 meV when squeezed and by +78 meV when stretched, so dE/d ln V is 3.92 eV and dE/dP is −33.5 meV per GPa.", "The least direct gap changes by −56 meV when squeezed and by +54 meV when stretched, so its dE/d ln V is 2.75 eV and its dE/dP is −23.5 meV per GPa.", "The integral of the spin density's size, which is 0.29 μB per atom, changes by −0.40% when squeezed and by +0.39% when stretched, so d ln m/d ln V is 0.20."]}, "run_times": {"this_property": ["r²SCAN+U relaxation in a fixed cell, 6 runs (52 atoms, 64 k-points, spin-polarised): from 3.8 min to 13 min (both of those: 5 steps) on 16 vCPUs, summing to 51 min.", "r²SCAN+U single point with band energies, 3 runs (52 atoms, 64 k-points, bands at 27 k-points, spin-polarised): 3.4 to 7.0 min each on 16 vCPUs (Intel Xeon), summing to 15 min.", "Together these used 17 vCPU-hours."]}}